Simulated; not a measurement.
{"formula": "Co3NiAs12", "space_group": "R-3", "property": "plasma frequency and Fermi velocity", "method": {"name": "r²SCAN", "program": "The DFT code and BoltzTraP2 26.3.1", "known_error": "In our tests on 28 metals, its plasma frequencies missed the measured ones by 13% in the median and were mostly too high, most of all in the magnets Fe and FeSn, at 1.7 and 2.6 times the measured."}, "notes": ["BoltzTraP2 interpolated the bands from 125 irreducible k-points. The sums over the Fermi surface are at 300 K, without spin–orbit coupling. The plasma frequency is Drude's, unscreened. All electrons are taken to have one mean free path λ, which isn't calculated. Correlations that make electrons heavier are left out.", "These are the figures of the magnetic order that is given, and can change much with that order.", "The remaining notes are on the crystal's structure and ground state.", "r²SCAN puts the magnetic metals Cr, Fe and Co too low in energy beside many of their compounds, so one that has been made can seem unstable, most of all where that element is among its competing phases."], "caution": "The crystal's structure or ground state is in some doubt; see the notes after the results.", "structure": {"cell": {"a": 11.657, "c": 7.119}, "sites": [["Co", "9d", 0.5, 0, 0.5], ["Ni", "3b", 0, 0, 0.5], ["As", "18f", 0.0137, 0.1805, 0.3279], ["As", "18f", 0.0555, 0.6031, 0.794]], "relaxed_in": "r²SCAN", "starting_structure": "a guess, made by putting other elements into another crystal's structure, and relaxing or resizing it with learned potentials"}, "values": {"plasma_frequency_eV": 1.71, "rms_fermi_velocity_1e5_m_per_s": 2.63, "resistivity_times_mean_free_path_1e-16_ohm_m2": 47.3, "lowest_plasma_frequency_eV": 1.48, "highest_plasma_frequency_eV": 1.82, "resistivity_times_mean_free_path_along_best_axis_1e-16_ohm_m2": 42.7, "resistivity_times_mean_free_path_along_worst_axis_1e-16_ohm_m2": 60.1, "spin_polarisation_of_current_percent": 52}, "ground_state": {"method": "r²SCAN", "program": "dft", "energy_above_hull_meV_per_atom": 15, "magnetic_order": "ferromagnetic", "kind_of_order_is_decided_in_this_method": false}, "notes_on_the_results": {"notes": ["The plasma frequency is 1.82 eV in the ab plane and 1.48 along c, with a root mean square of 1.71.", "The resistivity times λ is 42.7 × 10⁻¹⁶ Ω m² in the ab plane and 60.1 along c, with a harmonic mean of 47.3.", "The mean plasma frequency is 1.50 eV for the majority spin and 0.84 eV for the minority spin, which add in squares. In these sums the two spins have 0.17 and 0.11 states per eV and atom, with root-mean-square velocities of 2.97 and 2.03 × 10⁵ m/s. With one relaxation time, the current's spin polarisation is 52%, in favour of the majority spin.", "The remaining notes are on the crystal's structure and ground state.", "The magnetic order is undecided, since the lowest states are too close to rank with confidence. DFT often gives a metal weak moments that the real one lacks, so this one's may not be real."]}, "run_times": {"this_property": ["r²SCAN single point with band energies, 3 runs (16 atoms, 7×7×7 k-mesh, spin-polarised): from 35 s (bands at 125 k-points) to 1.8 min (bands at 320 k-points) on 16 vCPUs, summing to 3.2 min.", "BoltzTraP2, band interpolation and Boltzmann transport, 2 runs (16 atoms, 13 bands): 6 s (50 irreducible k-points) and 6 s (125 irreducible k-points) on 4 vCPUs (Intel Xeon).", "Together these used 53 vCPU-minutes."]}}